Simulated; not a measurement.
{"formula": "Ag2CdGeCl6", "space_group": "R3", "property": "spin–orbit splittings at the band edges", "method": {"name": "r²SCAN with spin–orbit coupling", "program": "dft", "known_error": "In our tests on 11 semiconductors with no atom heavier than tellurium, r²SCAN's split-off energies were typically 5% under the measured ones (in Carrier and Wei, arXiv:cond-mat/0403409), while its gaps are usually too narrow, and its spin splittings have had only one test against measurement (Sakano et al., arXiv:1205.3005)."}, "notes": ["The bands, and so the gap, were made self-consistent with spin–orbit coupling, with no atom moved.", "Coordinates of k are in the reciprocal axes of the conventional cell.", "The remaining notes are on the crystal's structure and ground state.", "r²SCAN+rVV10 puts Cu's and Ag's filled d levels too high, so such a compound's gap is typically 1 to 2 eV too narrow, and can close."], "values": {"r²SCAN_gap_without_the_coupling_eV": 2.89, "r²SCAN_gap_with_the_coupling_eV": 2.87, "valence_top_at": "zone-boundary point k = (0, 0.5, 1)", "conduction_bottom_at": "zone-boundary point k = (0.5, 0, 0.5)", "valence_spin_splitting_meV": 0, "valence_spin_splitting_coefficient_α_eV_Å": 0.08, "conduction_spin_splitting_meV": 0, "conduction_spin_splitting_coefficient_α_eV_Å": "under 0.05"}, "structure": {"cell": {"a": 6.768, "c": 17.983}, "sites": [["Ag", "3a", 0, 0, 0], ["Ag", "3a", 0, 0, 0.4945], ["Cd", "3a", 0, 0, 0.7013], ["Ge", "3a", 0, 0, 0.2029], ["Cl", "9b", 0.0317, 0.3435, 0.7749], ["Cl", "9b", 0.0335, 0.6847, 0.2758]], "relaxed_in": "r²SCAN+rVV10", "starting_structure": "a calculated one from the Alexandria database"}, "ground_state": {"method": "r²SCAN+rVV10", "program": "dft", "energy_above_hull_meV_per_atom": 64, "magnetic_order": "none"}, "notes_on_the_results": {"notes": ["Without the coupling, neither edge is a threefold level that lies clear of the other bands, so no split-off energy is given.", "Spins at the valence edge: the band's two branches lie within 1 meV of each other. Near the zone-boundary point k = (0, 0.5, 1) they part by 2αk, with a linear coefficient α of 0.08 eV Å roughly along [3 2 −1], under 0.05 roughly along [3 −3 1], and next to nothing at right angles to both. The spins mix Rashba's pattern with a radial one. Their component along any one axis makes up at most 78% of their squared length, with each direction of k weighted by its splitting squared. The points that are equivalent to it, or nearly, have other axes, and over them all the share is 42%. Rashba's pattern makes up 39% of the spins' squared length, with the same weights.", "Spins at the conduction edge: the band's two branches lie within 1 meV of each other. Near the zone-boundary point k = (0.5, 0, 0.5) they have no splitting that is linear in k, or one with a coefficient under 0.05 eV Å. The fit gives about 0.024, which is too small to be resolved here."]}, "run_times": {"this_property": ["r²SCAN single point, 2 runs (10 atoms): 12 s (50 k-points) and 15 s (196 k-points) on 4 vCPUs (Intel Xeon).", "r²SCAN single point with band energies, 2 runs (10 atoms, 50 k-points): 10 s (bands at 14 k-points) and 24 s (bands at 42 k-points) on 4 vCPUs (Intel Xeon).", "r²SCAN+SOC single point with band energies (10 atoms, 50 k-points, with a search for the band edges over many further k-points): 39 s on 16 vCPUs (Intel Xeon).", "Together these used 14 vCPU-minutes."]}}